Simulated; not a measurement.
{"formula": "YPt2Cu3", "space_group": "P6/mmm", "property": "plasma frequency and Fermi velocity", "method": {"name": "r²SCAN", "program": "The DFT code and BoltzTraP2 26.3.1", "known_error": "In our tests on 28 metals, its plasma frequencies missed the measured ones by 13% in the median and were mostly too high, most of all in the magnets Fe and FeSn, at 1.7 and 2.6 times the measured."}, "notes": ["BoltzTraP2 interpolated the bands from 444 irreducible k-points. The sums over the Fermi surface are at 300 K, without spin–orbit coupling. The plasma frequency is Drude's, unscreened. All electrons are taken to have one mean free path λ, which isn't calculated. Correlations that make electrons heavier are left out."], "values": {"plasma_frequency_eV": 4.74, "rms_fermi_velocity_1e5_m_per_s": 7.2, "resistivity_times_mean_free_path_1e-16_ohm_m2": 16.9, "lowest_plasma_frequency_eV": 4.2, "highest_plasma_frequency_eV": 5.68, "resistivity_times_mean_free_path_along_best_axis_1e-16_ohm_m2": 12.4, "resistivity_times_mean_free_path_along_worst_axis_1e-16_ohm_m2": 20.7}, "structure": {"cell": {"a": 5.095, "c": 4.253}, "sites": [["Y", "1a", 0, 0, 0], ["Pt", "2c", "1/3", "2/3", 0], ["Cu", "3g", 0.5, 0, 0.5]], "relaxed_in": "r²SCAN", "starting_structure": "a calculated one from the Alexandria database"}, "ground_state": {"method": "r²SCAN", "program": "dft", "energy_above_hull_meV_per_atom": 17, "magnetic_order": "none"}, "notes_on_the_results": {"notes": ["The plasma frequency is 4.20 eV in the ab plane and 5.68 along c, with a root mean square of 4.74. On their own k-mesh, these sums have 0.26 states per eV and atom at the Fermi level.", "The resistivity times λ is 20.7 × 10⁻¹⁶ Ω m² in the ab plane and 12.4 along c, with a harmonic mean of 16.9."]}, "run_times": {"this_property": ["r²SCAN single point with band energies, 4 runs (6 atoms, 576 k-points): from 12 s (bands at 72 k-points) to 24 s (bands at 320 k-points) on 4 vCPUs (AMD EPYC), summing to 74 s.", "r²SCAN single point with band energies (6 atoms, 576 k-points, bands at 444 k-points): 7 s on 16 vCPUs (AMD EPYC).", "BoltzTraP2, band interpolation and Boltzmann transport, 3 runs (6 atoms, 4 bands): from 11 s (72 irreducible k-points) to 15 s (444 irreducible k-points) on 4 vCPUs (AMD EPYC), summing to 39 s.", "Together these used 9.4 vCPU-minutes."]}}